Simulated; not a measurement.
{"formula": "Nd4Bi3", "space_group": "I-43d", "property": "Bader charges", "method": {"name": "r²SCAN+rVV10, with Bader's analysis of the density", "program": "our DFT code", "known_error": "In our tests on ten compounds of lanthanides with 4f in the core, our DFT code's charge on the lanthanide was 0.03 to 0.08 e higher than VASP's, and no other element's differed by more."}, "notes": ["A Bader charge is not an oxidation state: in a salt it's usually smaller, and in an alloy it also counts how the atoms share the space.", "Our own script averages the atoms' charges, and gives any maximum of the density on a bond between two like atoms of a non-metal or metalloid to those atoms.", "Electrons between the atoms, as in an electride, count as an atom's unless the density has a maximum there.", "The values leave out spin–orbit coupling.", "The remaining notes are on the crystal's structure and ground state.", "Nd is calculated as trivalent, with its 4f electrons held in the core, so their moment and levels are left out. Its PAW file is pslibrary's, regenerated with an added f projector that was set by agreement with VASP.", "The ground state's values with spin–orbit coupling are our DFT code's without it, plus the changes that VASP finds in r²SCAN, since our DFT code can't add it with our PAW files that hold 4f electrons in the core."], "caution": "The crystal's structure or ground state is in some doubt; see the notes after the results.", "structure": {"cell": {"a": 9.638}, "sites": [["Nd", "16c", 0.0712, 0.0712, 0.0712], ["Bi", "12a", 0.375, 0, 0.25]], "relaxed_in": "r²SCAN+rVV10", "starting_structure": "a calculated one from the Materials Project"}, "values": {"mean_charges_e": {"Nd": 1.27, "Bi": -1.7}, "mean_basin_volumes_Å3": {"Nd": 24.2, "Bi": 42.4}}, "ground_state": {"method": "r²SCAN+rVV10", "program": "our DFT code", "energy_above_hull_meV_per_atom": 26, "magnetic_order_without_4f_moments": "ferromagnetic"}, "notes_on_the_results": {"notes": ["The remaining notes are on the crystal's structure and ground state.", "DFT often gives a metal weak moments, outside its 4f shells, that the real one lacks, so this one's may not be real."]}, "run_times": {"this_property": ["Our DFT code, r²SCAN+rVV10 single point with Bader charges, 2 runs (14 atoms, 6×6×6 k-mesh, spin-polarised): 49 to 86 s each on 16 vCPUs (AMD EPYC)."]}}